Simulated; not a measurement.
{"formula": "Sc5Rh6Zn", "space_group": "Immm", "property": "orbital make-up of the electronic states", "method": {"name": "r²SCAN, with Löwdin's projections of the states", "program": "our DFT code", "known_error": "In our tests on 61 crystals, our DFT code and VASP agreed within 0.05 eV on a centre and 1 point on a share nine times in ten, but another choice of orbitals often changes a share by 10 to 60% of itself, and typically moves a centre by 0.1 eV, or by 0.3 for an early metal's d and 0.7 for a metal's p."}, "notes": ["Our DFT code projects the states on free atoms' orbitals, made orthogonal by Löwdin's method, and our own script averages over energy, so counts and shares are approximate.", "A shell's centre is the mean energy of the middle 80% of its filled states, over all its element's atoms, and its marks are the means around their 10% and 90% points. Its count includes its share of the bonds, so a formally empty shell has one too.", "In our tests against measurement (in arXiv:1505.05245 and arXiv:2007.11150), r²SCAN put the d states of Zn and Cd 1.6 to 3.2 eV too high.", "Energies are from the Fermi level, and states are counted down to −12 eV, or −17 for Sc 3d and Zn 3d. A shell may have gaps between its marks, so its centre is a mean and needn't be a level. Weight in a distant band can pull a mark far out, and the centre too.", "Densities of states are of both spins, and are converged to about 5%, except beside narrow peaks and in dips. Those at the Fermi level are averaged over about 0.1 eV, so beside a steep edge they take in its tail.", "The rest of the states lies in shells that aren't named, such as most elements' outer s, or in no orbital, as between the atoms. Most metals' empty p shells aren't projected on, so their neighbours' counts and shares take in part of that weight.", "The d shell of Sc is wide enough to take in part of the neighbours' states, so its weight in the filled states and at the Fermi level can be too high."], "values": {"filled_shells": {"Sc 3d": {"electrons_per_atom": 1.8, "centre_eV": -2.65, "lower_mark_eV": -4.2, "upper_mark_eV": -0.7}, "Rh 4d": {"electrons_per_atom": 8.5, "centre_eV": -2.71, "lower_mark_eV": -4.0, "upper_mark_eV": -1.5}, "Zn 3d": {"electrons_per_atom": 10.0, "centre_eV": -7.0, "lower_mark_eV": -7.1, "upper_mark_eV": -6.8}}, "states_at_the_fermi_level_per_eV_per_atom": 0.27, "mean_states_per_eV_per_atom_in_ranges_from_the_fermi_level": {"−1.5 to 0 eV": 0.49, "−0.3 to 0 eV": 0.28, "0 to 0.3 eV": 0.24, "0 to 1.5 eV": 0.54}, "shares_at_the_fermi_level_percent": {"Sc 3d": 45, "Rh 4d": 22, "the rest": 32}, "states_at_the_fermi_level_per_eV_per_atom_of_its_element": {"Sc 3d": 0.3, "Rh 4d": 0.12, "Zn 3d": 0.009}}, "structure": {"cell": {"a": 4.474, "b": 6.371, "c": 13.4}, "sites": [["Sc", "2a", 0, 0, 0], ["Sc", "4i", 0, 0, 0.3431], ["Sc", "4j", 0.5, 0, 0.1699], ["Rh", "4h", 0, 0.2541, 0.5], ["Rh", "8l", 0, 0.2499, 0.166], ["Zn", "2d", 0.5, 0, 0.5]], "relaxed_in": "r²SCAN", "starting_structure": "a calculated one from the Alexandria database"}, "ground_state": {"method": "r²SCAN", "program": "our DFT code", "energy_above_hull_meV_per_atom": 5, "magnetic_order": "none"}, "notes_on_the_results": {"notes": ["Within 1.5 eV of the Fermi level the density of states, per eV and atom and averaged over about 0.1 eV, is highest (1.15) at the lower end of that range. Within 1.5 eV of the Fermi level it is lowest (0.22) at +0.25 eV."]}, "run_times": {"this_property": ["Our DFT code, r²SCAN single point with density of states (12 atoms, 9×9×9 k-mesh, 16×16×16 k-mesh for the density of states): 68 s on 16 vCPUs (AMD EPYC)."]}}